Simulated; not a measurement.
{"formula": "LiFe2P3O10", "space_group": "P2_1/m", "property": "effective masses", "method": {"name": "r²SCAN+U without spin–orbit coupling or phonons, as the bare bands' conductivity masses, averaged over each edge's carriers at 300 K", "program": "The DFT code and BoltzTraP2 26.3.1"}, "notes": ["A carrier's mass is the harmonic mean over directions.", "The distance to the next band is the least at one k-point, among the states within 0.1 eV of the edge.", "The moments are held in their order, which a real crystal may have lost at 300 K. Another order, even of nearly the same energy, can halve or double a heavy mass.", "Values are capped at 50 mₑ. A heavier mass is only rough, and the interpolation's noise can make it far too light.", "These masses can depend strongly on the U, and with the same U two codes differed by a quarter in one of our tests. Real carriers in such a crystal may hop as small polarons, which are left out.", "Coordinates of k are in the reciprocal axes of the conventional cell.", "The remaining notes are on the crystal's structure and ground state.", "In our tests on oxides, the gap in r²SCAN with a U missed measured ones by 0.5 eV on average, and was about as often too wide as too narrow.", "r²SCAN+U can choose the wrong magnetic order, or give one to a crystal that really has none."], "caution": "Some of these results are doubtful; see the notes after them.", "values": {"electron_mass_mₑ": 36, "electron_masses_by_direction_mₑ": {"at 17° from the normal to the ab plane": 15, "at 17° from a": "over 50", "along b": "over 50"}, "electron_density_of_states_mass_mₑ": 13, "effective_density_of_conduction_states_at_300_K_per_cm3": 1.1e+21, "conduction_bottom_at": "Γ", "distance_to_the_next_conduction_band_of_its_spin_eV": 0.06, "hole_mass_mₑ": "over 50", "hole_masses_by_direction_mₑ": {"along a": 23, "normal to the ab plane": "over 50", "along b": "over 50"}, "hole_density_of_states_mass_mₑ": 18, "effective_density_of_valence_states_at_300_K_per_cm3": 2e+21, "valence_top_at": "zone-boundary point k = (0.5, 0.5, 0)", "distance_to_the_next_valence_band_of_its_spin_eV": 0.14}, "structure": {"cell": {"a": 4.596, "b": 8.591, "c": 9.061, "beta": 96.72}, "sites": [["Li", "2a", 0, 0, 0], ["Fe", "4f", 0.0438, 0.0661, 0.3324], ["P", "2e", 0.3323, 0.25, 0.824], ["P", "2e", 0.4627, 0.25, 0.1403], ["P", "2e", 0.6059, 0.25, 0.5345], ["O", "2e", 0.3056, 0.25, 0.4458], ["O", "2e", 0.5578, 0.25, 0.9726], ["O", "2e", 0.5619, 0.25, 0.7081], ["O", "2e", 0.7572, 0.25, 0.235], ["O", "4f", 0.1607, 0.1016, 0.8184], ["O", "4f", 0.2213, 0.6016, 0.4859], ["O", "4f", 0.2831, 0.103, 0.1534]], "relaxed_in": "r²SCAN+U (U = 2.5 eV on Fe)", "starting_structure": "a calculated one from the Materials Project"}, "ground_state": {"method": "r²SCAN+U", "program": "dft", "energy_above_hull_meV_per_atom": 0, "magnetic_order": "antiferromagnetic"}, "notes_on_the_results": {"notes": ["Electrons, whose edge lies at Γ: 15.3 mₑ at 17° from the normal to the ab plane, 60 at 17° from a and 420 along b, with a harmonic mean of 35.6. Their density-of-states mass, with all bands and valleys, is 12.6 mₑ. At the edge's own wavevector, the next band of its spin lies 0.15 eV higher. Among the states within 0.1 eV of the edge, that vertical distance falls to about 0.06 eV.", "Holes, whose edge lies at the zone-boundary point k = (0.5, 0.5, 0): 23.4 mₑ along a, 420 normal to the ab plane and 3200 along b, with a harmonic mean of 66. Their density-of-states mass, with all bands and valleys, is 18.4 mₑ. At the edge's own wavevector, the next band of its spin lies 0.17 eV lower. Among the states within 0.1 eV of the edge, that vertical distance falls to about 0.14 eV."], "on_the_method": {"known_error": "We have no test on magnets or on bands as narrow as its electrons' and holes', whose masses depend strongly on the functional and the U, and whose real carriers often hop as small polarons."}}, "run_times": {"this_property": ["r²SCAN+U single point with band energies, 4 runs (32 atoms, 108 k-points, spin-polarised): from 1.7 min (bands at 107 k-points) to 4.5 min (bands at 320 k-points) on 16 vCPUs (Intel Xeon), summing to 10 min.", "BoltzTraP2, band interpolation and Boltzmann transport (32 atoms, 12 bands, 141 irreducible k-points): 4 s on 4 vCPUs (AMD EPYC).", "Together these used 2.8 vCPU-hours."]}}